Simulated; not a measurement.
{"formula": "MgGa2Br2Cl6", "space_group": "P-3", "property": "orbital make-up of the electronic states", "method": {"name": "r²SCAN+rVV10, with Löwdin's projections of the states", "program": "our DFT code", "known_error": "In our tests on 61 crystals, our DFT code and VASP agreed within 0.05 eV on a centre and 1 point on a share nine times in ten, but another choice of orbitals often changes a share by 10 to 60% of itself, and typically moves a centre by 0.1 eV, or by 0.3 for an early metal's d and 0.7 for a metal's p."}, "notes": ["Our DFT code projects the states on free atoms' orbitals, made orthogonal by Löwdin's method, and our own script averages over energy, so counts and shares are approximate.", "A shell's centre is the mean energy of the middle 80% of its filled states, over all its element's atoms, and its marks are the means around their 10% and 90% points. Its count includes its share of the bonds, so a formally empty shell has one too.", "Energies are from the valence-band top, and states are counted down to −17 eV. A shell may have gaps between its marks, so its centre is a mean and needn't be a level. Weight in a distant band can pull a mark far out, and the centre too.", "The shares of the highest filled and the lowest empty state are means over any states that are degenerate with them. Those within 0.3 eV can differ, since a flatter band nearby can outweigh that state.", "The rest of the states lies in shells that aren't named, such as most elements' outer s, or in no orbital, as between the atoms. Most metals' empty p shells aren't projected on, so their neighbours' counts and shares take in part of that weight.", "These states are calculated without spin–orbit coupling, which would split Br 4p.", "The remaining notes are on the crystal's structure and ground state.", "The gap of a halide in r²SCAN+rVV10 is typically 25 to 35% too narrow, by our tests."], "values": {"filled_shells": {"Ga 4s": {"electrons_per_atom": 0.9, "centre_eV": -8.26, "lower_mark_eV": -15.4, "upper_mark_eV": -4.9}, "Ga 4p": {"electrons_per_atom": 1.5, "centre_eV": null, "lower_mark_eV": null, "upper_mark_eV": -2.0}, "Br 4p": {"electrons_per_atom": 5.3, "centre_eV": -0.94, "lower_mark_eV": -3.0, "upper_mark_eV": -0.1}, "Cl 3p": {"electrons_per_atom": 5.5, "centre_eV": -2.61, "lower_mark_eV": -4.8, "upper_mark_eV": -1.4}}, "shares_within_0.3_eV_of_the_valence_band_top_percent": {"Br 4p": 92, "Cl 3p": 5, "Ga 4p": 2, "the rest": 1}, "shares_within_0.3_eV_of_the_conduction_band_bottom_percent": {"Ga 4s": 41, "Cl 3p": 17, "Br 4p": 13, "Ga 4p": 1, "the rest": 28}, "shares_of_the_highest_filled_state_percent": {"Br 4p": 92, "Cl 3p": 5, "Ga 4p": 2, "the rest": 1}, "shares_of_the_lowest_empty_state_percent": {"Ga 4s": 40, "Cl 3p": 15, "Br 4p": 12, "the rest": 33}}, "structure": {"cell": {"a": 6.152, "c": 10.577}, "sites": [["Mg", "1a", 0, 0, 0], ["Ga", "2d", "1/3", "2/3", 0.2155], ["Br", "2d", "1/3", "2/3", 0.428], ["Cl", "6g", -0.0034, 0.3295, 0.1387]], "relaxed_in": "r²SCAN+rVV10", "starting_structure": "a calculated one from the Alexandria database"}, "ground_state": {"method": "r²SCAN+rVV10", "program": "our DFT code", "energy_above_hull_meV_per_atom": 39, "magnetic_order": "none"}, "notes_on_the_results": {"notes": ["Part of Ga 4p lies far down, among the s bands, which pull its lower mark down to −15.5 eV, and can pull its centre too, which comes out at −7.36 eV, so neither is given as a value."]}, "run_times": {"this_property": ["Our DFT code, r²SCAN+rVV10 single point with density of states (11 atoms, 75 k-points, 726-point k-mesh for the density of states): 25 s on 16 vCPUs (Intel Xeon)."]}}